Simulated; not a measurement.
{"formula": "KClF4", "space_group": "I4/mcm", "property": "refractive index and optical absorption", "method": {"name": "r²SCAN by independent particles, moved to HSE06's gap, without excitons, local fields, phonons or spin–orbit coupling", "program": "dft", "known_error": "In our tests on 54 crystals with direct gaps over 1.2 eV, it missed the refractive index measured below the gap by 3% on average, while Abbe numbers were about a quarter too high, and absorption near the edge was often only half the measured."}, "notes": ["Local fields, which are strong in a molecule or a molecular ion, would lower the index most along its bonds, and can halve the birefringence.", "The onsets rest on HSE06's gap, which is too narrow in such halides, and leave out excitons, which lower a real edge and so take back part of that error. In our tests on five, that gap lay from 1.5 eV under the measured edge of absorption to 0.3 above it.", "Coordinates of k are in the reciprocal axes of the conventional cell.", "The remaining notes are on the crystal's structure and ground state.", "The gap of a halide in r²SCAN is typically 25 to 35% too narrow, by our tests."], "caution": "Some of these results are doubtful; see the notes after them.", "structure": {"cell": {"a": 6.096, "c": 10.756}, "sites": [["K", "4a", 0, 0, 0.25], ["Cl", "4d", 0, 0.5, 0], ["F", "16l", 0.1493, 0.6493, 0.1192]], "relaxed_in": "r²SCAN", "starting_structure": "a calculated one, made by putting other elements into a structure from the Materials Project or the Crystallography Open Database and relaxing it with the learned potential PET-OMat"}, "values": {"refractive_index_at_long_wavelengths": 1.61, "electronic_permittivity": 2.6, "refractive_index_at_589_nm": 1.64, "refractive_index_at_589_nm_by_polarisation": {"across c": 1.57, "along c": 1.77}, "birefringence_at_long_wavelengths": 0.181, "birefringence_at_589_nm": 0.195, "abbe_number": 33, "onset_of_direct_absorption_at_1_per_μm_eV": 6.35, "onset_above_band_gap_eV": 0.84, "onset_of_direct_absorption_at_10_per_μm_eV": 6.49, "direct_absorption_at_589_nm_per_μm": 0, "efficiency_of_an_ideal_solar_cell_0.5_μm_thick_by_direct_absorption_percent": 0.0}, "ground_state": {"method": "r²SCAN", "program": "dft", "energy_above_hull_meV_per_atom": 0, "magnetic_order": "none"}, "notes_on_the_results": {"notes": ["Every transition is moved up by 1.50 eV, which makes the least direct gap 5.56 eV, as in HSE06. The band gap in HSE06 is 5.51 eV, and without phonons nothing is absorbed between the two.", "The transition across r²SCAN's least direct gap, at the zone-boundary point k = (0, 0, 1), is forbidden or nearly so: its Kane energy 2|p|²/m is under 0.01 eV. The first transition at that point whose mean Kane energy is 1 eV or more lies 0.80 eV higher.", "Direct absorption that is under 1 per μm, but can still matter in a thick piece, begins at the least direct gap of 5.56 eV.", "Some polarisation reaches 1 per μm at 5.98 eV, but from 6.07 to 6.33 eV none does, and only at 6.52 eV do they all. By axis, it is first reached at 6.52 eV across c and 5.98 eV along c. In between, the strongest absorption falls back to 0.00 per μm, at 6.27 eV.", "Up to 13 eV, the mean ε₂, smoothed by 0.1 eV, has peaks of 11 at 6.8 eV and 8.6 at 9.2 eV.", "A weaker band lies below the main absorption, and the onset at 1 per μm may be either's."]}, "run_times": {"this_property": ["HSE06 single point with band energies (12 atoms, 3×3×3 k-mesh, bands at 6 k-points): 11 s on 16 vCPUs (Intel Xeon).", "r²SCAN single point with independent-particle optics (12 atoms, 5×5×5 k-mesh, 85 bands, k·p interpolation between the k-points): 44 s on 4 vCPUs (Intel Xeon).", "r²SCAN single point with independent-particle optics (12 atoms, 5×5×5 k-mesh, 1 k-point for the optics, 23 empty bands): 16 s on 4 vCPUs (Intel Xeon).", "Together these used 6.9 vCPU-minutes."]}}